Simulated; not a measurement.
{"formula": "DyCrO4", "space_group": "I4_122", "property": "band gap and magnetic moments under pressure", "method": {"name": "r²SCAN+U (U = 1 eV on Cr), from cells of slightly less and more volume with the shape and atoms relaxed, at 0 K", "program": "our DFT code", "known_error": "In our tests of r²SCAN on nine mostly stiff crystals without moments, the gap's dE/d ln V was on average 1.0 eV from the measured one and its dE/dP 7 meV per GPa, though a soft crystal's error per GPa can be many times that, and those tests say nothing of a magnet's slopes; none of those tests used our PAW files with 4f in the core."}, "notes": ["With 4f held in the core, the band edges are those of the other electrons, and the real crystal may have a 4f level between them.", "The remaining notes are on the crystal's structure and ground state.", "Dy is calculated as trivalent, with its 4f electrons held in the core, so their moment and levels are left out. Its PAW file is pslibrary's, regenerated with an added f projector that was set by agreement with VASP.", "r²SCAN+U can choose the wrong magnetic order, or give one to a crystal that really has none.", "With a U, an order of the d orbitals can distort a crystal far more than it really does."], "caution": "Some of these results are doubtful; see the notes after them.", "values": {"gap_slope_with_pressure_meV_per_GPa": 1.9, "gap_slope_with_log_volume_eV": -0.27, "least_direct_gap_slope_with_log_volume_eV": 0.19, "log_moment_slope_with_log_volume": 0.38, "hydrostatic_bulk_modulus_GPa": 141}, "structure": {"cell": {"a": 7.106, "c": 6.232}, "sites": [["Dy", "4a", 0, 0, 0], ["Cr", "4b", 0, 0, 0.5], ["O", "16g", 0.005, 0.6829, 0.9243]], "relaxed_in": "r²SCAN+U (U = 1 eV on Cr)", "starting_structure": "a measured one from the Crystallography Open Database"}, "ground_state": {"method": "r²SCAN+U", "program": "our DFT code", "energy_above_hull_meV_per_atom": 0, "band_gap_eV": 0.39, "magnetic_order_without_4f_moments": "ferromagnetic"}, "notes_on_the_results": {"notes": ["With 1% less and more volume (steps of 0.01 in ln V), and the shape and atoms relaxed, in the same magnetic order, the pressure changes by +1.45 and −1.37 GPa, which is a bulk modulus of 141 GPa. Each 1% of volume changes a by 0.40% and c by 0.20%.", "The r²SCAN+U gap changes by +3 meV when squeezed and by −3 meV when stretched, so dE/d ln V is −0.27 eV and dE/dP is 1.9 meV per GPa.", "The least direct gap changes by −2 meV when squeezed and by +2 meV when stretched, so its dE/d ln V is 0.19 eV and its dE/dP is −1.4 meV per GPa.", "The integral of the spin density's size, which is 0.21 μB per atom, changes by −0.38% when squeezed and by +0.38% when stretched, so d ln m/d ln V is 0.38. The net moment doesn't change.", "A slope of under 1 eV in the volume is within the method's error, so even its sign is unsure.", "The remaining notes are on the crystal's structure and ground state.", "The crystal's structure is within 0.1 Å of space group I4_1/amd.", "The crystal's relaxation began in space group I4_1/amd with 12 atoms in the primitive cell, and didn't keep that symmetry.", "In our tests on oxides of tetravalent or pentavalent Cr, so narrow a gap in r²SCAN with a U was typically a quarter of HSE06's. So it may be several times too narrow, though the only one that we could set against measurement was too wide."]}, "run_times": {"this_property": ["Our DFT code, r²SCAN+U relaxation in a fixed cell, 5 runs (12 atoms, 256 k-points, spin-polarised): from 15 s (1 step) to 28 s (4 steps) on 16 vCPUs (AMD EPYC), summing to 94 s.", "Our DFT code, r²SCAN+U single point with band energies, 3 runs (12 atoms, 256 k-points, bands at 42 k-points, spin-polarised): 12 to 14 s each on 16 vCPUs (AMD EPYC), summing to 39 s.", "Together these used 35 vCPU-minutes."]}}